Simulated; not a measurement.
{"formula": "Ta3V8Al", "space_group": "R3m", "property": "Bader charges", "method": {"name": "r²SCAN, with Bader's analysis of the density", "program": "our DFT code", "known_error": "In our tests on over 100 crystals, our DFT code's and VASP's mean charges of an element differed by 0.01 e in the median, and by about 0.3 e at most, in perchlorates, where our DFT code's match a calculation with all the electrons."}, "notes": ["Sites are numbered by element in the order of the structure's list, and are given only where an element's atoms differ by 0.05 e or more.", "A Bader charge is not an oxidation state: in a salt it's usually smaller, and in an alloy it also counts how the atoms share the space.", "Our own script averages the atoms' charges, and gives any maximum of the density on a bond between two like atoms of a non-metal or metalloid to those atoms.", "Electrons between the atoms, as in an electride, count as an atom's unless the density has a maximum there.", "The values leave out spin–orbit coupling."], "values": {"mean_charges_e": {"Ta": 0.2, "V": -0.09, "Al": 0.1}, "charges_of_unlike_sites_e": {"Ta1": 0.06, "Ta2": 0.31, "Ta3": 0.22, "V1": -0.19, "V2": 0.02, "V3": -0.05, "V4": -0.12}, "mean_basin_volumes_Å3": {"Ta": 18.2, "V": 13.4, "Al": 15.2}}, "structure": {"cell": {"a": 4.971, "c": 24.821}, "sites": [["Ta", "3a", 0, 0, 0], ["Ta", "3a", 0, 0, 0.1244], ["Ta", "3a", 0, 0, 0.4992], ["V", "3a", 0, 0, 0.3138], ["V", "3a", 0, 0, 0.8109], ["V", "9b", 0.1651, 0.8349, 0.3953], ["V", "9b", 0.1666, 0.8334, 0.8945], ["Al", "3a", 0, 0, 0.6256]], "relaxed_in": "r²SCAN", "starting_structure": "a calculated one from the Alexandria database"}, "ground_state": {"method": "r²SCAN", "program": "our DFT code", "energy_above_hull_meV_per_atom": 102, "magnetic_order": "none"}, "run_times": {"this_property": ["Our DFT code, r²SCAN single point with Bader charges (12 atoms, 500 k-points): 2.0 min on 4 vCPUs (Intel Xeon)."]}}